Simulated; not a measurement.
{"step": "Ni(CH3CH(CH3)NC(CH3)NC(CH3)CH3)* → Ni* + CH3CH(CH3)NC(CH3)NC(CH3)CH3*", "face": "Ni₂Al₃(10-11)", "about": "Part of a network of reactions for the thermal atomic layer deposition of Ni2Al3 on itself. The slab was cut from the crystal at rev-vdW-DF2's lattice (a = 4.023, c = 4.895 Å), and is 8.5 Å thick, with its lowest 56% of atoms held and Al outermost. In rev-vdW-DF2 it had the lowest surface energy of 27 endings of 9 low-index faces that aren't polar, each in its smallest cell, at chemical potentials midway between those of the film's equilibria with its two neighbouring solids. In rev-vdW-DF2's tests of this slab with Cl, CO and an adatom, a finer k-mesh than the energies' moved an energy of adsorption by up to 0.01 eV (0.9%), a wider cell (where the site was the same) by 0.01 eV (0.9%), and more held layers by 0.04 eV (2.9%), where the percentages are of those energies' mean size.", "method": "Plane-wave PAW DFT in our DFT code. rev-vdW-DF2 made the structures and vibrations, from starts that learned potentials proposed, and r²SCAN+rVV10, optB88-vdW and RPBE are single points on those structures. optB88-vdW is close kin to rev-vdW-DF2, so their agreement shows little, and RPBE has no dispersion, so it binds large fragments too weakly. A star marks what is adsorbed. Each fragment is alone in its cell on a clean face, where a film that grows is crowded and rough. Energies are electronic, with no zero-point energy unless they say so. The slab is Al96Ni48, with its lowest 80 atoms held, in a cell of 1.93 nm² by 27.5 Å, with a dipole correction. Its k-mesh is 2×2 shifted for structures and 3×3 for energies, which are extrapolated from a Gaussian smearing of 0.2 eV. Each energy had a search for lower electronic states. rev-vdW-DF2's also tested for a magnet, and the other methods have spin only where it found one. Wavenumbers are with the slab held still, so by the reduced mass the stretch of a bond to one of its atoms is too low, by up to about half where that atom is much the lighter. Reactants and products are each at their lowest found, and apart, from runs that aren't among those timed here. Atoms count as bonded within 1.22 times the sum of their covalent radii plus 0.1 Å, and hollows of different stacking aren't told apart.", "search": "The learned potential PET-MAD began 32 scans, and refined the lowest, which it also tried at 24 other places. Another learned potential climbed from 32 copies of the lowest tops. A second search began from a low pose of Ni(CH3CH(CH3)NC(CH3)NC(CH3)CH3)* that DFT had relaxed. DFT tried 3 of the lowest paths, and a lower one may exist. Moves between sites and conformers are taken to be faster than the step. One calculator jumped between all these structures, which is the likely cause of any warning on its trajectory's energy.", "known_errors": ["Against 15 barriers of small molecules on Ru, Rh, Ir and NiAl, derived from measurements (three are those of functionals that match molecular beams, one of them RPBE), the mean absolute error was 0.41 eV (46% of the mean size) in rev-vdW-DF2, 0.50 (55%) in r²SCAN+rVV10, 0.35 (39%) in optB88-vdW and 0.16 (18%) in RPBE. On average rev-vdW-DF2 put the 7 from the gas 0.56 eV (77%) too low, the 5 splittings on the surface 0.29 eV (31%) too low and the 3 recombinations 0.28 eV (22%) too high. In rev-vdW-DF2, 29 differences between them of over 0.2 eV (0.87 on average) were 58% off, and 86% had the right sign. So rev-vdW-DF2 missed our pass mark (0.2 eV and 25%, with differences under 50% off and 85% right in sign). RPBE met it. Trends between faces are barely tested. No measured case had a halogen, a precursor or a large ligand, or was on Mo or a silicide.", "In all 26 whole reactions that were checked against tabulated enthalpies (of metal halides, carbonyls and RuO₄), all four methods put the way from the gaseous precursor to the film too far uphill, by a mean 1.6 to 1.9 eV a molecule (47% to 57% of the mean size). Their spread doesn't show this error, and how it's shared among the steps is unknown.", "A random 162 steps were searched again on PET-MAD alone, about three times as hard and from another seed. In rev-vdW-DF2 its top was over 0.1 eV lower (about 14% of a typical barrier) in 24, and that much higher in 11. Only 10 of the lower ones were converged saddles that lead to the products, and those were at most 0.5 eV lower.", "As a test of the program alone, VASP made r²SCAN+rVV10 single points on the same structures for 1099 steps of smaller fragments without spin. Its barriers differed from our DFT code's by a mean 0.004 eV (0.6% of their mean size), and by at most 0.03."], "outcome": "On the lowest proposed path DFT found no saddle, and its start relaxed straight to the products. The top is no stationary point: DFT relaxed it with its reacting coordinates held where PET-MAD's path was highest, and with springs on any other bond within the adsorbate that was about to part.", "top_above_the_reactants_eV": {"r²SCAN+rVV10": 0.33, "optB88-vdW": 0.23, "RPBE": 0.57}, "reaction_energy_eV": {"rev-vdW-DF2": -0.12, "r²SCAN+rVV10": 0.04, "optB88-vdW": -0.16, "RPBE": 0.0, "range": "0.20 eV, of values near zero (0.20 eV without RPBE)", "signs": "differ"}, "rates": {"about": "By transition-state theory, at kT/h over the highest in free energy of the top and the two sides, with no tunnelling, diffusion or count of equivalent paths. Where two fragments meet, a constant is per site, and is to be multiplied by both coverages. The adsorbate's atoms vibrate harmonically on a rigid slab, with imaginary modes and those under 50 cm⁻¹ raised to that, which understates the entropy of what is loosely bound.", "°C": [200, 300, 400], "forward": {"rev-vdW-DF2_zero_point_change_to_the_top_eV": -0.02, "rev-vdW-DF2_prefactor_over_the_top_at_300_°C_per_s": "7.7e+11", "log10_rate_constant_per_s": {"rev-vdW-DF2": [9.3, 9.8, 10.1], "r²SCAN+rVV10": [8.6, 9.2, 9.6], "optB88-vdW": [9.6, 10.0, 10.3], "RPBE": [6.1, 7.1, 7.8], "range": [3.5, 2.9, 2.5], "range_without_RPBE": [1.0, 0.8, 0.7]}}, "backward": {"rev-vdW-DF2_zero_point_change_to_the_top_eV": -0.03, "rev-vdW-DF2_prefactor_over_the_top_at_300_°C_per_s": "1.5e+12", "log10_rate_constant_per_s": {"rev-vdW-DF2": [8.4, 9.1, 9.5], "r²SCAN+rVV10": [9.4, 9.9, 10.2], "optB88-vdW": [8.3, 9.0, 9.5], "RPBE": [6.4, 7.4, 8.1], "range": [3.0, 2.5, 2.1], "range_without_RPBE": [1.1, 0.9, 0.7]}}}, "in_rev-vdW-DF2": {"apart": {"Ni(CH3CH(CH3)NC(CH3)NC(CH3)CH3)*": "Ni to 4 Al; C to 1 Al; N to 1 Al", "Ni*": "Ni to 4 Al", "CH3CH(CH3)NC(CH3)NC(CH3)CH3*": "C to 1 Al; N to 1 Al (×2)"}, "along_the_path": {"top": {"eV_against_the_top_on_the_structures_mesh": 0.0, "parting_Ni1–N11_Å": 2.52, "bonded": "Ni to 4 Al; C to 1 Al; N to 1 Al (×2)"}, "after": {"eV_against_the_top_on_the_structures_mesh": -0.07, "parting_Ni1–N11_Å": 3.02, "bonded": "Ni to 4 Al; C to 1 Al; N to 1 Al (×2)"}}, "at_the_top": {"bonds_to_the_slab_Å": {"Ni1–Al(s)": [2.34, 2.36, 2.37, 2.38], "C6–Al(s)": [2.12], "N11–Al(s)": [1.92], "N17–Al(s)": [2.04]}, "own_bonds_Å": {"C2–C6": 1.52, "C6–C7": 1.53, "C6–N11": 1.53, "N11–C12": 1.37, "C12–C13": 1.51, "C12–N17": 1.33, "N17–C18": 1.49, "C18–C20": 1.53, "C18–C24": 1.53}, "bader_charge_e": -3.31, "bader_charges_e": {"Ni1": -1.66, "C2": 0.0, "C6": -0.24, "C7": 0.01, "N11": -1.33, "C12": 0.98, "C13": 0.01, "N17": -1.32, "C18": 0.33, "C20": 0.0, "C24": 0.01}, "work_function_eV": {"clean": 3.88, "with_it": 3.34}, "largest_move_of_a_slab_atom_Å": 0.42, "wavenumbers_cm-1": "57 59 79 82 102 134 147 164 165 190 197 206 214 234 240 243 258 263 294 298 330 383 398 443 477 494 528 569 652 759 811 876 890 893 909 926 968 976 996 1013 1074 1112 1115 1116 1130 1160 1295 1306 1332 1337 1340 1354 1356 1361 1406 1415 1416 1422 1426 1431 1433 1439 1444 1446 1460 2876 2883 2906 2913 2925 2933 2948 2954 2971 2978 2987 2990 3003 3008 3016 3061", "structure_Å": "Ni1 0.00 0.00 1.40; C2 -0.55 3.38 2.79; H3 0.31 2.94 2.26; H4 -0.47 3.07 3.85; H5 -0.44 4.48 2.78; C6 -1.88 2.98 2.17; C7 -3.02 3.45 3.08; H8 -3.05 4.55 3.08; H9 -4.01 3.11 2.72; H10 -2.90 3.12 4.13; N11 -1.98 1.49 1.86; C12 -2.76 0.75 2.71; C13 -2.27 0.57 4.13; H14 -2.15 -0.50 4.36; H15 -2.94 1.01 4.88; H16 -1.28 1.04 4.22; N17 -3.90 0.22 2.27; C18 -4.70 -0.55 3.25; H19 -4.31 -0.32 4.25; C20 -4.55 -2.06 3.05; H21 -5.07 -2.61 3.86; H22 -5.01 -2.38 2.10; H23 -3.50 -2.36 3.05; C24 -6.16 -0.10 3.27; H25 -6.71 -0.46 2.38; H26 -6.24 0.99 3.31; H27 -6.66 -0.53 4.15; Al(s) -1.02 -1.64 0.02; Al(s) 1.09 1.50 -0.07; Al(s) -1.62 1.03 0.03; Al(s) 1.60 -1.13 0.13; Al(s) -2.22 3.80 0.24; Al(s) -4.40 0.49 0.30"}}, "notes": ["Whatever has over nine atoms other than H is in a wider cell than the rest. Each energy is taken against its own cell's clean slab.", "Another path has a saddle in rev-vdW-DF2, at +0.73 eV from this top."], "run_times": ["a search for a fragment's poses with the learned potential PET-MAD (171 atoms): 1,941 s on 16 vCPUs (AMD EPYC).", "a search for a step's saddles with the learned potential PET-MAD, 2 runs (171 atoms): 2,242 to 4,869 s each on 16 vCPUs (AMD EPYC, Intel Xeon).", "rev-vdW-DF2 search for a saddle and its ends in our DFT code, with the learned potential PET-MAD choosing the steps, 3 runs (171 atoms): 2,084 to 4,199 s each on 16 vCPUs (Intel Xeon).", "rev-vdW-DF2 relaxation of a slab in our DFT code (144 atoms): 128 s on 16 vCPUs (Intel Xeon).", "rev-vdW-DF2 single point on a slab in our DFT code, with a search for lower electronic states, 2 runs (144 atoms): 99 to 707 s each on 16 vCPUs (AMD EPYC, Intel Xeon).", "r²SCAN+rVV10 single point on a slab in our DFT code, with a search for lower electronic states, 2 runs (144 to 171 atoms): 380 to 484 s each on 16 vCPUs (AMD EPYC, Intel Xeon).", "optB88-vdW single point on a slab in our DFT code, with a search for lower electronic states, 2 runs (144 to 171 atoms): 102 to 364 s each on 16 vCPUs (AMD EPYC, Intel Xeon).", "RPBE single point on a slab in our DFT code, with a search for lower electronic states, 2 runs (144 to 171 atoms): 76 to 93 s each on 16 vCPUs (AMD EPYC).", "searches for saddles and their ends with a learned potential, and not DFT (171 atoms): 31 s on one shared H100.", "a run of our DFT code that needed more memory (171 atoms): 300 s on 16 vCPUs (AMD EPYC).", "rev-vdW-DF2 single point on a slab in our DFT code, with a search for lower electronic states (171 atoms): 300 s on 32 vCPUs (AMD EPYC).", "rev-vdW-DF2 force constants of an adsorbate by finite differences in our DFT code, 5 runs (171 atoms): 1,257 to 2,678 s each on 16 vCPUs (AMD EPYC, Intel Xeon)."]}